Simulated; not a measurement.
{"formula": "Ca2Mg(BO3)2", "space_group": "C2/m", "property": "dielectric response", "method": {"name": "r²SCAN perturbation theory, at 0 K", "program": "dft", "known_error": "In our tests against measurements, in r²SCAN, electronic permittivities of main-group and closed-shell compounds were typically 4% too high (65 crystals), and static ones under 20 were 4% off (85, mostly measured at room temperature)."}, "notes": ["The indices and the reflectance, at normal incidence, hold well below the gap and above the vibrations, and the polarisability is by Clausius and Mossotti's relation. A single permittivity is a mean over directions, and the single index and the reflectance follow from the mean electronic permittivity. The principal indices are listed lowest first, and the birefringence is their spread.", "Tensors have x along a and y in the plane of a and b, and a Born tensor is that of the atom at its site's listed position, with a row for each direction of the field. An element's sites are numbered in the structure's order.", "The listed frequencies are harmonic, at Γ and transverse, with each degenerate set given once. Stability away from Γ wasn't calculated.", "The remaining notes are on the crystal's structure and ground state.", "The gap in r²SCAN is typically 20 to 30% too narrow, by our tests."], "values": {"static_permittivity": 13.2, "electronic_permittivity": 3.04, "ionic_permittivity": 10.1, "refractive_index": 1.74, "principal_refractive_indices": [1.694, 1.76, 1.778], "birefringence": 0.085, "reflectance_below_the_gap": 0.074, "electronic_polarisability_Å3_per_formula_unit": 11.0, "static_permittivity_tensor": [[10.6, 0, -0.28], [0, 19.7, 0], [-0.28, 0, 9.32]], "electronic_permittivity_tensor": [[3.13, 0, 0.09], [0, 3.1, 0], [0.09, 0, 2.9]], "born_charges_e": [{"site": "Ca", "mean": 2.47, "tensor": [[2.49, 0, 0.03], [0, 2.52, 0], [-0.03, 0, 2.41]]}, {"site": "Mg", "mean": 2.16, "tensor": [[2.29, 0, -0.03], [0, 2.13, 0], [0.07, 0, 2.06]]}, {"site": "B", "mean": 1.96, "tensor": [[2.33, 0, 0.65], [0, 2.49, 0], [0.75, 0, 1.04]]}, {"site": "O1", "mean": -1.8, "tensor": [[-2.26, 0, -0.49], [0, -1.55, 0], [-0.49, 0, -1.59]]}, {"site": "O2", "mean": -1.85, "tensor": [[-1.85, 0.28, -0.09], [0.25, -2.26, 0.17], [-0.13, 0.17, -1.45]]}], "infrared_active_frequencies_cm-1": [117, 211, 211, 244, 309, 328, 334, 402, 404, 580, 640, 724, 961, 1236, 1314], "permittivity_that_each_adds": [4.03, 0.67, 1.92, 1.38, 0.13, 0.31, 0.62, 0.25, 0.3, 0.0, 0.01, 0.12, 0.0, 0.2, 0.19], "other_optical_frequencies_cm-1": [105, 160, 193, 213, 217, 265, 283, 301, 368, 588, 613, 795, 966, 1205, 1309], "highest_polar_longitudinal_frequency_cm-1": 1440}, "structure": {"cell": {"a": 8.684, "b": 5.056, "c": 5.887, "beta": 118.44}, "sites": [["Ca", "4i", 0.2046, 0, 0.6808], ["Mg", "2a", 0, 0, 0], ["B", "4i", 0.4467, 0, 0.24], ["O", "4i", 0.2696, 0, 0.1384], ["O", "8j", 0.0401, 0.2663, 0.2872]], "relaxed_in": "r²SCAN", "starting_structure": "a calculated one, made by putting other elements into a structure from the Materials Project or the Crystallography Open Database and relaxing it with the learned potential PET-OMat"}, "ground_state": {"method": "r²SCAN", "program": "dft", "energy_above_hull_meV_per_atom": 7, "magnetic_order": "none"}, "notes_on_the_results": {"notes": ["Of the 10.1 that the ions add to the mean permittivity, 4.03 comes from the vibration at 117 cm⁻¹ (kinetic energy 63% O and 35% Ca), 1.92 from that at 211 cm⁻¹ (58% Ca and 36% O) and 1.38 from that at 244 cm⁻¹ (62% Ca and 29% O). The polar vibrations' mean frequency, weighted by what each adds and taken over inverse squares, is 161 cm⁻¹.", "The lowest optical vibration's kinetic energy is 90% O, and the highest one's 73% B and 27% O.", "The structure's symmetry forbids piezoelectricity."]}, "run_times": {"this_property": ["r²SCAN DFPT Γ-point phonons, permittivity and Born charges with their ground state (11 atoms, 84 k-points, further k-points of its own for the field's response): 17 s on 16 vCPUs (AMD EPYC)."]}}